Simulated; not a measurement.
{"formula": "LiLa2NbO6", "space_group": "P2_1/c", "property": "infrared spectrum", "method": {"name": "r²SCAN, from the harmonic vibrations at Γ and the Born charges", "program": "dft", "known_error": "In our tests of r²SCAN on 200 measured infrared and Raman lines of 41 crystals, half of the frequencies were within 1.6% and nine in ten within 7%, soft ones worst, but no intensity was compared with a measurement."}, "notes": ["By symmetry, the optical modes are 12Ag + 12Bg, seen in Raman spectra alone; and 17Au + 16Bu, seen in infrared spectra alone.", "Only a few kinds of bond are examined in naming a mode's motion, so it may also stretch others.", "The lines are at their harmonic, transverse frequencies. Stability away from Γ wasn't calculated. Intensities are areas, averaged over directions and for a mole of the formula as it's written. A relative one has the largest as 100, and is null where symmetry forbids the line. Brackets give the direction of the field that is absorbed. Only the main shares of the kinetic energy are given.", "The remaining notes are on the crystal's structure and ground state.", "In a wide-gap oxide of Ti, V, Nb, Ta, Mo or W, the gap in r²SCAN is typically 0 to 15% below the measured edge of absorption, by our tests."], "caution": "Some of these results are doubtful; see the notes after them.", "structure": {"cell": {"a": 5.62, "b": 5.776, "c": 9.712, "beta": 125.07}, "sites": [["Li", "2a", 0, 0, 0], ["La", "4e", 0.238, 0.0509, 0.7482], ["Nb", "2d", 0.5, 0, 0.5], ["O", "4e", 0.1677, 0.1901, 0.454], ["O", "4e", 0.2603, 0.7156, 0.4482], ["O", "4e", 0.3531, 0.0311, 0.2596]], "relaxed_in": "r²SCAN", "starting_structure": "a calculated one from the Open Quantum Materials Database"}, "values": {"infrared_active_lines": 33, "strongest_line_cm-1": 262, "its_intensity_km_per_mol": 1108, "total_intensity_km_per_mol": 10955, "highest_polar_longitudinal_frequency_cm-1": 671, "lines": [{"frequency_cm-1": 69, "symmetry": "Au (∥ b)", "relative_intensity": 0, "raman_active": false, "kinetic_energy": "La 67%, Nb 23%"}, {"frequency_cm-1": 84, "symmetry": "Bu (⊥ b)", "relative_intensity": 1, "raman_active": false, "kinetic_energy": "La 73%, Nb 24%"}, {"frequency_cm-1": 84, "symmetry": "Au (∥ b)", "relative_intensity": 1, "raman_active": false, "kinetic_energy": "La 89%"}, {"frequency_cm-1": 99, "symmetry": "Ag", "relative_intensity": null, "raman_active": true, "kinetic_energy": "La 96%"}, {"frequency_cm-1": 103, "symmetry": "Bg", "relative_intensity": null, "raman_active": true, "kinetic_energy": "La 94%"}, {"frequency_cm-1": 117, "symmetry": "Ag", "relative_intensity": null, "raman_active": true, "kinetic_energy": "La 64%, O 36%", "motion": "stretches La–O"}, {"frequency_cm-1": 129, "symmetry": "Ag", "relative_intensity": null, "raman_active": true, "kinetic_energy": "La 94%"}, {"frequency_cm-1": 139, "symmetry": "Bg", "relative_intensity": null, "raman_active": true, "kinetic_energy": "La 95%"}, {"frequency_cm-1": 140, "symmetry": "Bu (⊥ b)", "relative_intensity": 81, "raman_active": false, "kinetic_energy": "O 58%, La 29%", "motion": "shifts NbO₆ groups"}, {"frequency_cm-1": 149, "symmetry": "Bu (⊥ b)", "relative_intensity": 99, "raman_active": false, "kinetic_energy": "O 50%, La 33%, Nb 17%", "motion": "stretches La–O"}, {"frequency_cm-1": 160, "symmetry": "Bg", "relative_intensity": null, "raman_active": true, "kinetic_energy": "La 81%, O 19%"}, {"frequency_cm-1": 161, "symmetry": "Au (∥ b)", "relative_intensity": 74, "raman_active": false, "kinetic_energy": "O 37%, La 33%, Nb 28%"}, {"frequency_cm-1": 169, "symmetry": "Au (∥ b)", "relative_intensity": 9, "raman_active": false, "kinetic_energy": "O 62%, La 23%", "motion": "stretches La–O"}, {"frequency_cm-1": 170, "symmetry": "Bg", "relative_intensity": null, "raman_active": true, "kinetic_energy": "O 97%", "motion": "turns NbO₆ groups"}, {"frequency_cm-1": 177, "symmetry": "Bu (⊥ b)", "relative_intensity": 4, "raman_active": false, "kinetic_energy": "Nb 44%, O 33%, La 22%", "motion": "shifts NbO₆ groups"}, {"frequency_cm-1": 177, "symmetry": "Au (∥ b)", "relative_intensity": 22, "raman_active": false, "kinetic_energy": "Nb 51%, O 45%", "motion": "shifts NbO₆ groups"}, {"frequency_cm-1": 194, "symmetry": "Ag", "relative_intensity": null, "raman_active": true, "kinetic_energy": "O 62%, La 38%", "motion": "turns NbO₆ groups"}, {"frequency_cm-1": 214, "symmetry": "Bg", "relative_intensity": null, "raman_active": true, "kinetic_energy": "O 92%", "motion": "turns NbO₆ groups"}, {"frequency_cm-1": 226, "symmetry": "Bu (⊥ b)", "relative_intensity": 5, "raman_active": false, "kinetic_energy": "Li 66%, O 32%"}, {"frequency_cm-1": 235, "symmetry": "Au (∥ b)", "relative_intensity": 6, "raman_active": false, "kinetic_energy": "Li 48%, O 44%"}, {"frequency_cm-1": 243, "symmetry": "Au (∥ b)", "relative_intensity": 27, "raman_active": false, "kinetic_energy": "Li 46%, Nb 25%, O 25%"}, {"frequency_cm-1": 245, "symmetry": "Ag", "relative_intensity": null, "raman_active": true, "kinetic_energy": "O 95%", "motion": "turns NbO₆ groups"}, {"frequency_cm-1": 246, "symmetry": "Au (∥ b)", "relative_intensity": 13, "raman_active": false, "kinetic_energy": "Li 45%, O 39%"}, {"frequency_cm-1": 262, "symmetry": "Bu (⊥ b)", "relative_intensity": 100, "raman_active": false, "kinetic_energy": "Li 70%, Nb 16%"}, {"frequency_cm-1": 268, "symmetry": "Bu (⊥ b)", "relative_intensity": 43, "raman_active": false, "kinetic_energy": "O 68%, Li 17%", "motion": "bends NbO₆ groups"}, {"frequency_cm-1": 275, "symmetry": "Bg", "relative_intensity": null, "raman_active": true, "kinetic_energy": "O 85%", "motion": "turns NbO₆ groups"}, {"frequency_cm-1": 278, "symmetry": "Bu (⊥ b)", "relative_intensity": 45, "raman_active": false, "kinetic_energy": "O 75%", "motion": "bends NbO₆ groups"}, {"frequency_cm-1": 279, "symmetry": "Au (∥ b)", "relative_intensity": 34, "raman_active": false, "kinetic_energy": "O 72%, Li 20%", "motion": "bends NbO₆ groups"}, {"frequency_cm-1": 284, "symmetry": "Au (∥ b)", "relative_intensity": 36, "raman_active": false, "kinetic_energy": "O 62%, Nb 25%", "motion": "bends NbO₆ groups"}, {"frequency_cm-1": 294, "symmetry": "Ag", "relative_intensity": null, "raman_active": true, "kinetic_energy": "O 97%", "motion": "turns NbO₆ groups"}, {"frequency_cm-1": 302, "symmetry": "Bu (⊥ b)", "relative_intensity": 52, "raman_active": false, "kinetic_energy": "O 42%, Nb 38%", "motion": "bends NbO₆ groups"}, {"frequency_cm-1": 317, "symmetry": "Au (∥ b)", "relative_intensity": 21, "raman_active": false, "kinetic_energy": "Li 67%, O 26%"}, {"frequency_cm-1": 319, "symmetry": "Bu (⊥ b)", "relative_intensity": 46, "raman_active": false, "kinetic_energy": "Li 50%, O 44%"}, {"frequency_cm-1": 344, "symmetry": "Au (∥ b)", "relative_intensity": 14, "raman_active": false, "kinetic_energy": "O 53%, Nb 24%, Li 21%", "motion": "bends NbO₆ groups"}, {"frequency_cm-1": 344, "symmetry": "Bu (⊥ b)", "relative_intensity": 54, "raman_active": false, "kinetic_energy": "O 56%, Nb 26%, Li 16%", "motion": "bends NbO₆ groups"}, {"frequency_cm-1": 356, "symmetry": "Bu (⊥ b)", "relative_intensity": 31, "raman_active": false, "kinetic_energy": "O 51%, Li 26%, Nb 22%", "motion": "bends NbO₆ groups"}, {"frequency_cm-1": 361, "symmetry": "Ag", "relative_intensity": null, "raman_active": true, "kinetic_energy": "O 99%", "motion": "bends NbO₆ groups"}, {"frequency_cm-1": 388, "symmetry": "Bg", "relative_intensity": null, "raman_active": true, "kinetic_energy": "O 98%", "motion": "bends NbO₆ groups"}, {"frequency_cm-1": 389, "symmetry": "Au (∥ b)", "relative_intensity": 26, "raman_active": false, "kinetic_energy": "O 72%, Nb 15%", "motion": "bends NbO₆ groups"}, {"frequency_cm-1": 415, "symmetry": "Ag", "relative_intensity": null, "raman_active": true, "kinetic_energy": "O 100%", "motion": "bends NbO₆ groups"}, {"frequency_cm-1": 426, "symmetry": "Ag", "relative_intensity": null, "raman_active": true, "kinetic_energy": "O 100%", "motion": "bends NbO₆ groups"}, {"frequency_cm-1": 427, "symmetry": "Bg", "relative_intensity": null, "raman_active": true, "kinetic_energy": "O 100%", "motion": "bends NbO₆ groups"}, {"frequency_cm-1": 434, "symmetry": "Au (∥ b)", "relative_intensity": 5, "raman_active": false, "kinetic_energy": "O 93%", "motion": "bends NbO₆ groups"}, {"frequency_cm-1": 451, "symmetry": "Bu (⊥ b)", "relative_intensity": 2, "raman_active": false, "kinetic_energy": "O 87%", "motion": "bends NbO₆ groups"}, {"frequency_cm-1": 469, "symmetry": "Bg", "relative_intensity": null, "raman_active": true, "kinetic_energy": "O 100%", "motion": "bends NbO₆ groups"}, {"frequency_cm-1": 499, "symmetry": "Ag", "relative_intensity": null, "raman_active": true, "kinetic_energy": "O 100%", "motion": "stretches Nb–O antisymmetrically"}, {"frequency_cm-1": 511, "symmetry": "Bu (⊥ b)", "relative_intensity": 16, "raman_active": false, "kinetic_energy": "O 83%", "motion": "stretches Nb–O antisymmetrically"}, {"frequency_cm-1": 517, "symmetry": "Ag", "relative_intensity": null, "raman_active": true, "kinetic_energy": "O 100%", "motion": "stretches Nb–O antisymmetrically"}, {"frequency_cm-1": 518, "symmetry": "Au (∥ b)", "relative_intensity": 38, "raman_active": false, "kinetic_energy": "O 84%", "motion": "stretches Nb–O antisymmetrically"}, {"frequency_cm-1": 530, "symmetry": "Bu (⊥ b)", "relative_intensity": 41, "raman_active": false, "kinetic_energy": "O 86%", "motion": "stretches Nb–O antisymmetrically"}, {"frequency_cm-1": 538, "symmetry": "Bg", "relative_intensity": null, "raman_active": true, "kinetic_energy": "O 100%", "motion": "stretches Nb–O antisymmetrically"}, {"frequency_cm-1": 539, "symmetry": "Au (∥ b)", "relative_intensity": 0, "raman_active": false, "kinetic_energy": "O 80%", "motion": "stretches Nb–O antisymmetrically"}, {"frequency_cm-1": 548, "symmetry": "Bu (⊥ b)", "relative_intensity": 40, "raman_active": false, "kinetic_energy": "O 82%", "motion": "stretches Nb–O antisymmetrically"}, {"frequency_cm-1": 598, "symmetry": "Bg", "relative_intensity": null, "raman_active": true, "kinetic_energy": "O 99%", "motion": "stretches Nb–O antisymmetrically"}, {"frequency_cm-1": 603, "symmetry": "Au (∥ b)", "relative_intensity": 2, "raman_active": false, "kinetic_energy": "O 74%, Nb 17%", "motion": "stretches Nb–O antisymmetrically"}, {"frequency_cm-1": 714, "symmetry": "Bg", "relative_intensity": null, "raman_active": true, "kinetic_energy": "O 100%", "motion": "stretches Nb–O symmetrically"}, {"frequency_cm-1": 717, "symmetry": "Ag", "relative_intensity": null, "raman_active": true, "kinetic_energy": "O 100%", "motion": "stretches Nb–O symmetrically"}]}, "ground_state": {"method": "r²SCAN", "program": "dft", "energy_above_hull_meV_per_atom": 5, "magnetic_order": "none"}, "notes_on_the_results": {"notes": ["The second strongest line, at 149 cm⁻¹, is 99% as strong as the strongest, so a small error could make them change places.", "The Born charges, as means over directions and each element's atoms, are 1.34 for Li, 4.23 for La, 6.04 for Nb and −2.64 for O. A line's dipole needn't follow from the mean Born charges, since their principal values run from −3.86 to −1.75 for O."]}, "run_times": {"this_property": ["r²SCAN DFPT Γ-point phonons, permittivity and Born charges with their ground state (20 atoms, 36 k-points, further k-points of its own for the field's response): 45 s on 16 vCPUs (AMD EPYC)."]}}